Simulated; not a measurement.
{"formula": "Y2PdCu", "space_group": "P4/mmm", "property": "optical response and colour of a metal", "method": {"name": "r²SCAN", "program": "dft", "known_error": "In our tests on 21 metals, its reflectance near 633 nm missed the measured one by 4 percentage points in the median, but by 19 to 28 in copper, TiN and AuAl₂, and in an earlier test by 38 in VN."}, "notes": ["The spectrum is that of independent particles, without local fields or spin–orbit coupling. The free electrons' damping isn't calculated, but taken as 0.1 eV. The transitions between bands are smeared by 0.1 eV, and their lifetimes, which would smooth peaks and dips, are left out.", "A reflectance is a flat surface's at normal incidence, and the colour is that of its mirror reflection in daylight. They and ε are means over polarisations. The film is free-standing and has that mean ε, and the sunlight is AM1.5G. The sphere is far smaller than the wavelength, and a value for a range is a mean over photon energy.", "r²SCAN puts the filled d bands of Cu too high, so any transitions from them begin too low, in a true metal by some tenths of an eV.", "The lowest plasmon is taken as the first energy at which ε₁ rises through zero with an ε₂ under 2, or under 5 if that zero is sharp. The strongest peak of energy loss can lie far higher. Over 8 eV ε₁ often grazes zero, so the plasmon can be many eV wide, and another zero could have counted. Its energy hasn't been tested against measurement."], "caution": "The crystal's structure or ground state is in some doubt; see the notes after the results.", "structure": {"cell": {"a": 3.49, "c": 6.93}, "sites": [["Y", "2g", 0, 0, 0.2521], ["Pd", "1c", 0.5, 0.5, 0], ["Cu", "1d", 0.5, 0.5, 0.5]], "relaxed_in": "r²SCAN", "starting_structure": "a calculated one from the Alexandria database"}, "values": {"unscreened_plasma_energy_of_free_electrons_eV": 5.49, "least_unscreened_plasma_energy_over_polarisations_eV": 5.32, "polarisation_of_plasmon_and_onset": "none, as they are those of the mean ε", "lowest_plasmon_eV": 11.54, "interband_onset_eV": null, "reflectance_percent": {"450 nm": 33, "550 nm": 44, "633 nm": 54, "650 nm": 56}, "permittivity_at_633_nm": {"ε1": -4.3, "ε2": 7.2}, "interband_ε2": {"0.5 eV": 45, "0.75 eV": 32, "1 eV": 17, "1.25 eV": 15, "1.5 eV": 10, "2 eV": 6.7, "3 eV": 5.8, "5 eV": 11}, "plasmonic_quality_−ε1/ε2_at_633_nm": 0.6, "colour_CIELAB": {"L*": 72, "a*": 4, "b*": 13, "C*": 14}, "sunlight_absorbed_by_an_opaque_piece_percent": 39, "daylight_through_a_10_nm_film_percent": 50, "width_of_hyperbolic_range_eV": 0.0, "absorption_of_a_small_sphere_in_water_um2_per_um3": {"400 to 700 nm": 32, "700 to 1350 nm": 7.1}, "mean_interband_ε2_from_800_to_2500_nm": 22}, "ground_state": {"method": "r²SCAN", "program": "dft", "energy_above_hull_meV_per_atom": 41, "magnetic_order": "none"}, "notes_on_the_results": {"notes": ["The free electrons' plasma energy is 5.49 eV (5.6 across c and 5.3 along c). The mean ε₁ first rises through zero at 2.58 eV, but with an ε₂ of 6.5 that is too damped to count as a plasmon. The lowest zero that is sharp, or has little loss, is the plasmon at 11.54 eV.", "Up to 8 eV, the mean ε₂ of the transitions between bands has a local peak of 11 at 4.8 eV. It is already over 1 at 0.3 eV, the lowest energy that is looked at, so no onset is given. A clear window, in which it stays under 1 just above the plasmon, is looked for only where the plasmon lies under 5 eV.", "At 633 nm, depending on the polarisation, it reflects 57% across c and 48% along c, a contrast of 9 points.", "Between 0.5 and 5 eV, a small sphere of it in water absorbs with its most prominent peak at 2.40 eV, where its cross-section for each volume is 35 μm² per μm³ and ε is −0.81 + 6.2i for the polarisation that absorbs most. By 5 eV that cross-section has risen further, to 46. The sphere's plasmon needs ε₁ near −3.5 and a small ε₂.", "From 4.88 eV to 5.02 eV, ε₁ is negative for one polarisation and positive for another, and that is the widest of several such stretches. But to count as hyperbolic it has to be larger in size than ε₂ in both, and no such range is 0.05 eV wide. Within that stretch it comes nearest at 4.94 eV, where ε is 0.70 + 11i across c and −0.73 + 11i along c.", "The remaining notes are on the crystal's structure and ground state.", "The crystal lies 41 meV per atom above another structure of this formula, one from OQMD in space group P2_1/m."]}, "run_times": {"this_property": ["r²SCAN single point with independent-particle optics (4 atoms, 810 k-points, 405-point k-mesh for the optics, 72 bands, k·p interpolation between the k-points): 54 s on 4 vCPUs (Intel Xeon)."]}}